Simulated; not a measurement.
{"formula": "V5Si3", "space_group": "I4/mcm", "property": "relaxed structure and ground state", "method": {"name": "r²SCAN", "program": "ABINIT 10.8.3", "in_general": "The crystal is relaxed with density functional theory in ABINIT, a plane-wave PAW code, using r²SCAN, a meta-GGA functional, with spin. DFT starts from a learned potential's guess (PET-MAD or PET-OMat) where that lies near the starting structure, and from the starting structure too where the guess goes far. A few collinear magnetic orders are tried wherever a moment survives, and the relaxation keeps the starting symmetry unless such an order lowers it. All this is at 0 K, for perfectly ordered crystals, without zero-point energy, spin–orbit coupling, a Hubbard U or long-range dispersion forces. ABINIT's PAW files are the JTH set, which was made with PBE."}, "values": {"volume_Å3_per_atom": 12.88, "density_g_per_cm3": 5.46, "formation_energy_eV_per_atom": -0.615, "band_gap_eV": 0.0, "magnetic_order": "none"}, "structure": {"cell": {"a": 9.361, "c": 4.702}, "sites": [["V", "4b", 0, 0.5, 0.25], ["V", "16k", 0.0745, 0.2245, 0], ["Si", "4a", 0, 0, 0.25], ["Si", "8h", 0.1659, 0.6659, 0]], "relaxed_in": "r²SCAN", "starting_structure": "a measured one from the Crystallography Open Database", "before_relaxation": {"space_group": "I4/mcm", "cell": {"a": 9.429, "c": 4.756}, "sites": [["V", "4b", 0, 0.5, 0.25], ["V", "16k", 0.074, 0.223, 0], ["Si", "4a", 0, 0, 0.25], ["Si", "8h", 0.17, 0.67, 0]]}}, "measured": ["Measured at an unlisted temperature: a = 9.429 Å and c = 4.756 Å (Acta Chemica Scandinavica 9, 1107, 1955; COD 1539602). The relaxed volume is 2.6% smaller. In the measured cell, the relaxed fractional coordinates put every atom within 0.06 Å of its measured place."], "notes_on_the_results": {"notes": ["Relaxed V₅Si₃: space group I4/mcm, 16 atoms in the primitive cell, 12.88 Å³ per atom, 5.46 g/cm³", "Neighbours: V1 has 10 V (2 at 2.35 and 8 at 2.92 Å) and 4 Si at 2.49 Å. V2 has 6 Si at 2.47 to 2.70 Å and 9 V at 2.66 to 3.13 Å. Si1 has 2 Si at 2.35 Å and 8 V at 2.51 Å. Si2 has 10 V (2 at 2.47, 4 at 2.49 and 4 at 2.70 Å).", "Formation energy: −0.615 eV per atom, from bcc V (space group Im-3m) and Si (space group Fd-3m).", "Magnetism: no moments. No lower state came from starting with parallel or opposed spins.", "Band gap (r²SCAN): none, so it is a metal. The density of states at the Fermi level, averaged over about 0.1 eV, is 0.58 per eV per atom."]}, "run_times": {"this_calculation": ["ABINIT, r²SCAN single point, 16 runs: from 6.0 min (16 atoms, 160 k-points, light settings) to 98 min (32 atoms, 80 k-points, spin-polarised, light settings) on 16 vCPUs, summing to 11 h.", "The learned potential PET-OMat, finite-difference Hessian to precondition DFT's relaxation (16 atoms): 9 s on 4 vCPUs (Intel Xeon).", "ABINIT, r²SCAN relaxation (16 atoms, 160 k-points, 2 steps): 15 min on 16 vCPUs (AMD EPYC).", "ABINIT, r²SCAN single point with band energies (16 atoms, 320 k-points, bands at 82 k-points): 23 min on 16 vCPUs (Intel Xeon).", "Together these used 180 vCPU-hours."]}}